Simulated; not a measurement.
{"formula": "Fr6At2Br3", "space_group": "C2/m", "property": "electric field gradients and quadrupole couplings", "method": {"name": "r²SCAN+rVV10", "program": "dft", "known_error": "In our tests on 74 crystals, none a known magnet or with a U, 83 quadrupole couplings lay typically 10% from the measured ones, but small ones can be far off, and in four salts with nearly degenerate d orbitals Fe's Mössbauer splittings were mostly 1.6 to 3 times too large."}, "notes": ["The gradients are for atoms at rest. Vzz is the tensor's principal value of largest size. A coupling is the size of eQVzz/h, for the isotope's tabulated quadrupole moment Q (Stone, IAEA, INDC(NDS)-0833, 2021). A site's number counts its element's sites in the structure's order.", "Spin–orbit coupling is left out, which can move the gradients at and beside At. In our tests it moved some heavy elements' by next to nothing, and Bi's in Bi₂Se₃ by over half.", "We haven't compared a gradient at Fr1, Fr2 and At with measurement, so the known error doesn't cover it.", "The gradients are those of the magnetic state, whose order, uneven filling of the orbitals or slight distortion can give a site a gradient or an asymmetry that the structure's symmetry forbids. Where it makes a site's atoms differ, the largest is given. An NQR line leaves out the hyperfine field of that order, which would split it.", "The remaining notes are on the crystal's structure and ground state.", "Nearly all the compounds of At and Fr from which the hull is built are copies of like elements' compounds, so a missing competing phase is likelier than usual.", "Spin–orbit coupling, left out unless a result names it, is strong in At. In our r²SCAN tests it raised four astatides' formation energies by 0.2 eV per At atom, lowered KAtF₄'s by as much, and narrowed the astatides' gaps by up to 0.9 eV."], "caution": "The crystal's structure or ground state is in some doubt; see the notes after the results.", "values": {"sites": {"Fr1": {"Vzz_1e21_V_per_m2": 8.68, "asymmetry": 0.39}, "Fr2": {"Vzz_1e21_V_per_m2": 8.38, "asymmetry": 0.3}, "At": {"Vzz_1e21_V_per_m2": 2.88, "asymmetry": 0.07}, "Br1": {"Vzz_1e21_V_per_m2": 1.28, "asymmetry": 0.58, "Vzz_axis": "at 71° to its shortest bond (to Fr)", "isotope": "79Br", "quadrupole_coupling_size_MHz": 9.57, "highest_NQR_line_MHz": 5.05}, "Br2": {"Vzz_1e21_V_per_m2": -0.93, "asymmetry": 0.72, "Vzz_axis": "at 44° to its shortest bond (to Fr)", "isotope": "79Br", "quadrupole_coupling_size_MHz": 6.94, "highest_NQR_line_MHz": 3.76}}}, "structure": {"cell": {"a": 9.341, "b": 16.161, "c": 9.352, "beta": 109.59}, "sites": [["Fr", "4i", 0.2662, 0, 0.2735], ["Fr", "8j", 0.249, 0.1621, 0.7313], ["At", "4g", 0, 0.1652, 0], ["Br", "2c", 0, 0, 0.5], ["Br", "4h", 0, 0.3284, 0.5]], "relaxed_in": "r²SCAN+rVV10", "starting_structure": "a guess, made by putting other elements into another crystal's structure, with its cell estimated from like compounds, by learned potentials and a fit to DFT's volumes"}, "ground_state": {"method": "r²SCAN+rVV10", "program": "dft", "energy_above_hull_meV_per_atom": 76, "magnetic_order": "ferromagnetic", "kind_of_order_is_decided_in_this_method": false}, "notes_on_the_results": {"notes": ["By Löwdin's projections, Br1's p orbital along the axis of Vzz holds 1.93 electrons, and the two across it 1.93 each on average; Br2's p orbital along the axis of Vzz holds 1.94 electrons, and the two across it 1.93 each on average. These counts move charge from anions to cations, so they compare only between sites with like neighbours, and to about 0.03 electron. In our tests an imbalance of under 0.2 electron followed the gradient poorly.", "At Fr1, Fr2 and At, a coarser mesh of k-points may change the gradient by up to a quarter, or by 0.04 × 10²¹ V/m² where it is small.", "The remaining notes are on the crystal's structure and ground state.", "The magnetic order is undecided, since no order with opposed spins was tried. DFT often gives a metal weak moments that the real one lacks, so this one's may not be real."]}, "run_times": {"this_property": ["r²SCAN+rVV10 single point with electric field gradients, 2 runs (11 atoms, spin-polarised): 89 s (135 k-points) and 2.7 min (288 k-points) on 16 vCPUs (Intel Xeon).", "r²SCAN+rVV10 single point (11 atoms, 135 k-points, spin-polarised): 3.6 min on 16 vCPUs (Intel Xeon).", "Together these used 2.1 vCPU-hours."]}}